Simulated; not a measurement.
{"formula": "AgMgCo2F8", "space_group": "Amm2", "property": "altermagnetism and spin splitting", "method": {"name": "r²SCAN+U (U = 2.3 eV on Co)", "program": "dft", "known_error": "Its classing of a given order agreed with a second analysis for all 137 antiferromagnets in our tests, so it is as sure as the calculated order and structure."}, "notes": ["In the calculated order, spins are opposed in all of the Co–Co pairs at 3.12 Å and in none at 3.39 Å. The real crystal's pattern can be another.", "The remaining notes are on the crystal's structure and ground state.", "r²SCAN+U can choose the wrong magnetic order, or give one to a crystal that really has none.", "With a U, an order of the d orbitals can distort a crystal far more than it really does."], "caution": "The crystal's structure or ground state is in some doubt; see the notes after the results.", "values": {"is_altermagnet": false, "largest_spin_moment_within_a_sphere_μB": 2.69}, "structure": {"cell": {"a": 6.513, "b": 6.692, "c": 6.7}, "sites": [["Ag", "2a", 0, 0, 0], ["Mg", "2b", 0.5, 0, 0.0021], ["Co", "4c", 0.2604, 0, 0.5017], ["F", "4c", 0.2803, 0, 0.2069], ["F", "4c", 0.2802, 0, 0.7969], ["F", "4d", 0, 0.1843, 0.5061], ["F", "4e", 0.5, 0.201, 0.5]], "relaxed_in": "r²SCAN+U (U = 2.3 eV on Co)", "starting_structure": "a calculated one from the Alexandria database"}, "ground_state": {"method": "r²SCAN+U", "program": "dft", "energy_above_hull_meV_per_atom": 43, "magnetic_order": "antiferromagnetic"}, "notes_on_the_results": {"notes": ["It isn't an altermagnet, since a translation takes one spin's atoms to the other's, which makes the two spins' bands the same at every k-point. None of the orders that were searched is one.", "The remaining notes are on the crystal's structure and ground state.", "The crystal's structure is within 0.1 Å of space group Cmmm.", "The crystal's relaxation began in space group Cmmm with 12 atoms in the primitive cell, and didn't keep that symmetry.", "The crystal has moments on Ag, which has no U, and in our tests on such compounds the gap in r²SCAN+U was typically a third of HSE06's."]}}